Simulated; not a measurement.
{"formula": "MnWO4", "space_group": "P2/c", "property": "the elastic constants, and the bulk, shear and Young's moduli", "method": {"name": "small strains, starting from the crystal as relaxed in vdW-DF2", "program": "VASP 6.6.1", "run_in": "vdW-DF2", "as_run": ["VASP strained the relaxed crystal, in vdW-DF2."], "in_general": "The cell is strained slightly along each independent direction, its atoms are relaxed, and the elastic constants are read from the stresses, in the ground state's own method and magnetic order. The moduli are Hill's means for a dense polycrystal at 0 K. They say how a perfect crystal gives at first, and nothing of when it yields or breaks. Our DFT code, VASP or ABINIT gives the forces and stresses, and our own scripts fit the constants to them. Outside our DFT code they also relax the atoms, and they correct VASP's stress for its cutoff."}, "notes": ["VASP strained the relaxed crystal, in vdW-DF2."], "structure": {"cell": {"a": 4.848, "b": 5.911, "c": 5.103, "beta": 90.93}, "sites": [["Mn", "2e", 0, 0.1805, 0.25], ["W", "2f", 0.5, 0.6799, 0.25], ["O", "4g", 0.2455, 0.1274, 0.6005], ["O", "4g", 0.286, 0.3933, 0.0595]], "relaxed_in": "vdW-DF2", "starting_structure": "a measured one from the Crystallography Open Database"}, "values": {"bulk_modulus_in_GPa": 114, "shear_modulus_in_GPa": 47, "Young's_modulus_in_GPa": 123}, "notes_on_the_results": {"notes": ["Elastic constants in GPa (atoms relaxed under strains of about 1%, x along a and y in the plane of a and b): C₁₁ = 172, C₁₂ = 70.9, C₁₃ = 89.3, C₂₂ = 152, C₂₃ = 84.9, C₃₃ = 241, C₄₄ = 55.6, C₅₅ = 63.6, C₆₆ = 25.2, C₁₅ = 7.7, C₂₅ = −0.3, C₃₅ = 7.0, C₄₆ = −7.5.", "A polycrystal, by Hill's mean: bulk modulus 114 GPa, shear modulus 46.7 GPa, Young's modulus 123 GPa, Poisson's ratio 0.32."]}, "run_times": {"this_calculation": ["The learned potential PET-OMat, finite-difference Hessian to precondition DFT's relaxation, 9 runs (24 atoms): 9 to 13 s each on 4 vCPUs (AMD EPYC), summing to 1.8 min.", "VASP, vdW-DF2 relaxation in a fixed cell for the elastic constants, 9 runs (24 atoms, 72 k-points, spin-polarised): from 6.8 min (2 steps) to 34 min (5 steps) on 32 vCPUs (AMD EPYC), summing to 2.8 h.", "Together these used 90 vCPU-hours."]}}